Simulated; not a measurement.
{"formula": "Rb2CO3", "space_group": "P2_1/c", "property": "relaxed structure and ground state", "method": {"name": "r²SCANh", "program": "dft", "in_general": "The crystal is relaxed with density functional theory in a plane-wave PAW code, using r²SCANh, a hybrid of r²SCAN with a tenth of exact exchange, with spin. DFT starts from a learned potential's guess (PET-MAD or PET-OMat) where that lies near the starting structure, and from the starting structure too where the guess goes far. A few collinear magnetic orders are tried wherever a moment survives, and the relaxation keeps the starting symmetry unless such an order lowers it. All this is at 0 K, for perfectly ordered crystals, without zero-point energy, spin–orbit coupling, a Hubbard U or long-range dispersion forces. Here r²SCAN relaxes each crystal first and searches its magnetic orders. r²SCANh then relaxes it again on a coarser k-mesh, and its energy is corrected to the usual mesh by the change that r²SCAN shows between the two. That leaves an error of about 2 meV per atom in an insulator, and up to 20 in a metal. Where both functionals give a crystal no moments and a gap of over 0.15 eV, and r²SCAN shows that the coarser mesh displaces its structure, that is corrected in the same way."}, "structure": {"cell": {"a": 5.855, "b": 10.025, "c": 7.394, "beta": 98.19}, "sites": [["Rb", "4e", 0.2373, 0.226, 0.4744], ["Rb", "4e", 0.2595, 0.5823, 0.3102], ["C", "4e", 0.252, 0.5825, 0.74], ["O", "4e", 0.0885, 0.6335, 0.8165], ["O", "4e", 0.2383, 0.0394, 0.1834], ["O", "4e", 0.4299, 0.6528, 0.7167]], "relaxed_in": "r²SCANh", "starting_structure": "a measured one from the Crystallography Open Database", "before_relaxation": {"space_group": "P2_1/c", "cell": {"a": 5.875, "b": 10.129, "c": 7.307, "beta": 97.29}, "sites": [["Rb", "4e", 0.2386, 0.2344, 0.4765], ["Rb", "4e", 0.2568, 0.5824, 0.2965], ["C", "4e", 0.2623, 0.5824, 0.7557], ["O", "4e", 0.1015, 0.6343, 0.8344], ["O", "4e", 0.2449, 0.0373, 0.1994], ["O", "4e", 0.4406, 0.6501, 0.7333]]}}, "values": {"volume_Å3_per_atom": 17.9, "density_g_per_cm3": 3.57, "formation_energy_eV_per_atom": -1.888, "band_gap_eV": 5.03, "least_direct_gap_eV": 5.03, "magnetic_order": "none"}, "measured": ["Measured at an unlisted temperature: a = 5.875 Å, b = 10.129 Å, c = 7.307 Å and β = 97.29° (Chemistry - A European Journal 11, 1119, 2005; COD 1536449). The relaxed volume is 0.4% smaller. In the measured cell, the relaxed fractional coordinates put every atom within 0.15 Å of its measured place."], "notes_on_the_results": {"notes": ["Relaxed Rb₂CO₃: space group P2_1/c, 24 atoms in the primitive cell, 17.90 Å³ per atom, 3.57 g/cm³", "Neighbours: Rb1 has 6 O at 2.78 to 3.01 Å [RbO₆ octahedron, angles 80 to 111°]. Rb2 has 9 O (8 at 2.95 to 3.11 and 1 at 3.68 Å), 4 C at 3.18 to 3.40 Å and 3 Rb (1 at 3.64, 1 at 3.68 and 1 at 3.78 Å) [1 more O at 4.04 Å]. C has 3 O at 1.29 Å and 1 Rb at 3.18 Å. O1 has 1 C at 1.29 Å and 5 Rb (4 at 2.78 to 3.03 and 1 at 3.68 Å). O2 has 1 C at 1.29 Å and 5 Rb at 2.81 to 3.04 Å. O3 has 1 C at 1.29 Å and 5 Rb at 2.84 to 3.11 Å.", "DFT ends in this structure both from the starting structure and from a learned potential's guess. Those two relaxations were in r²SCAN, from whose result r²SCANh went on.", "Formation energy: −1.888 eV per atom, from bcc Rb (space group Im-3m), graphite (space group P6_3/mmc) and O₂ molecules.", "Magnetism: no moments.", "r²SCAN had relaxed the crystal to 17.97 Å³ per atom.", "Band gap (r²SCANh): 5.03 eV, direct, at Γ. On this structure r²SCAN's gap is 4.15 eV, and direct."]}, "run_times": {"this_calculation": ["r²SCAN single point, 3 runs (24 atoms): from 9 s (24 k-points, spin-polarised) to 21 s (90 k-points) on 16 vCPUs, summing to 43 s.", "r²SCAN single point, 2 runs (24 atoms): 8 s (8 k-points) and 14 s (24 k-points, spin-polarised) on 4 vCPUs.", "r²SCAN relaxation, 2 runs (24 atoms): 9 s (20 k-points, 5 steps) and 11 s (24 k-points, 7 steps) on 16 vCPUs (AMD EPYC).", "r²SCANh relaxation (24 atoms, 8 k-points, 5 steps): 57 s on 16 vCPUs (Intel Xeon).", "r²SCAN single point with band energies, 2 runs (24 atoms, 24 k-points): 7 s (bands at 21 k-points) and 23 s (bands at 80 k-points) on 16 vCPUs (Intel Xeon).", "r²SCANh single point with band energies (24 atoms, 12 k-points, bands at 1 k-point): 19 s on 16 vCPUs (Intel Xeon).", "Together these used 47 vCPU-minutes."]}}